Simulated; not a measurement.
{"formula": "W2Mo", "space_group": "Fmmm", "property": "Bader charges", "method": {"name": "r²SCAN, with Bader's analysis of the density", "program": "our DFT code", "known_error": "In our tests on over 100 crystals, our DFT code's and VASP's mean charges of an element differed by 0.01 e in the median, and by about 0.3 e at most, in perchlorates, where our DFT code's match a calculation with all the electrons."}, "notes": ["A Bader charge is not an oxidation state: in a salt it's usually smaller, and in an alloy it also counts how the atoms share the space.", "Our own script averages the atoms' charges, and gives any maximum of the density on a bond between two like atoms of a non-metal or metalloid to those atoms.", "Electrons between the atoms, as in an electride, count as an atom's unless the density has a maximum there.", "The values leave out spin–orbit coupling."], "values": {"mean_charges_e": {"W": -0.06, "Mo": 0.11}, "mean_basin_volumes_Å3": {"W": 16.2, "Mo": 15.1}}, "structure": {"cell": {"a": 3.162, "b": 4.474, "c": 13.418}, "sites": [["W", "8i", 0, 0, 0.3335], ["Mo", "4a", 0, 0, 0]], "relaxed_in": "r²SCAN", "starting_structure": "a calculated one, made by putting other elements into a structure from the Materials Project or the Crystallography Open Database and relaxing it with the learned potential PET-OMat"}, "ground_state": {"method": "r²SCAN", "program": "our DFT code", "energy_above_hull_meV_per_atom": 6, "magnetic_order": "none"}, "run_times": {"this_property": ["Our DFT code, r²SCAN single point with Bader charges (3 atoms, 4,608 k-points): 26 s on 4 vCPUs (AMD EPYC)."]}}